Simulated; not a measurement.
{"property": "core-level binding energies and their shifts (XPS)", "surface": "bare Mo(110)", "species": "OH (hydroxyl radical), adsorbed whole. Its O is bonded to 3 Mo of the surface, in a hollow with no atom of the next layer beneath it.", "structure_from": "r²SCAN+rVV10 in our DFT code relaxed it, after a search with a learned potential. It's the lowest structure found in which the adsorbate stays whole, and its reactions, which may lead lower, weren't searched for. In that functional it lies at -4.50 eV from the clean slab and the free adsorbate.", "series": ["Core levels after adsorption of the radicals CH3, NH2, OH and F on bare Mo(110), changing the element", "Core levels after adsorption of OH on the close-packed faces of bare metals, changing the metal", "Core levels after adsorption of OH on the metals, nitrides and oxides that meet in selective deposition, changing the surface"], "slab": "The slab was cut from the bulk crystal, with 4 atomic layers. The lowest 2 are held at the bulk's places. Here its cell has 64 Mo, O and H in all, on 1.12 nm², which makes 0.89 of the added species per nm².", "definition": "A binding energy is the energy that takes one electron out of that atom's core shell, with the other electrons relaxed and the nuclei held, as in the main line of an X-ray photoelectron spectrum (XPS). It counts from the Fermi level. For a shift from a gas, the clean face's work function is added. A shift is this line less the other, so that a positive one is a higher binding energy. Its initial-state part is the change in the depth of the shell's Kohn–Sham level without a hole, and its final-state part is the rest, which is negative where the hole is better screened. Satellites, multiplets and vibrations are left out.", "method": "Plane-wave PAW DFT in VASP 6.6.1, in r²SCAN, RPBE and PBEsol, all on that one structure, with a cutoff of 450 eV, real-space projectors, Gaussian smearing of 0.15 eV, a Γ-centred 3×3 mesh, and the Coulomb kernel cut off across the vacuum. The PAW files are Mo_sv, O and H. Each energy is the difference of two self-consistent total energies, with and without the hole (ΔSCF). The hole is spherical and has no spin, and the rest of the core is frozen. The runs have no spin. The electron goes to the Fermi level. Our own classical correction, for a charge and its mirror image with the calculated dipole, takes out the repulsion of the hole's periodic images. Charges are Bader's, from critic2, and count the hole's own. They're only a rough guide to a shift, since a hole makes its atom's basin swell, and the border between two atoms of one element moves easily. So a species' gain of Bader electrons overstates what the hole draws from the slab, most of all where its atom is bonded to the surface. A bond here is a distance within about 0.4 Å of the sum of two covalent radii.", "scale": "The calculation gives only differences, so each functional is made to match one measured line of each element, which no shift depends on: O 1s at 539.9 eV in H2O gas (as given by Ozaki et al., 2016); Mo 3d5/2 at 227.9 eV from the Fermi level in molybdenum (as given by the X-Ray Data Booklet).", "known_errors": "Our lab check was on faces of metals, clean and with atoms or small molecules. r²SCAN missed 19 measured shifts of the substrate's own top atoms by 0.07 eV on average, or 20% of their mean size (RPBE by 0.06 eV and PBEsol by 0.06 eV), and by 0.1 at most, and had the right sign in 15 of the 15 of 0.2 eV or more. It missed 34 binding energies by 0.20 eV on average, or 0.05% (RPBE by 0.26 eV and PBEsol by 0.27 eV), and by 0.7 at most. In a change of those from one species or surface to another it missed by 0.29 eV, or 23% of the changes' mean size. That met our own marks. On the molecules by which we chose the PAW files, r²SCAN's shifts differed on average from those of all-electron PySCF, whose whole core relaxes, by 0.03 eV for O (2%; 8 molecules; 0.05 eV in the final-state part alone) and 0.17 eV for Mo (3%; 4 molecules; 0.04 eV in the final-state part alone). In tests on Al, Cu or Ru, a line moved by 0.02 eV on average and 0.07 at most with the holes twice as far apart, at the same coverage (6 holes, in PBEsol); by 0.01 eV on average and 0.02 at most with a finer k-mesh (6 holes, in PBEsol); by 0.04 eV on average and 0.14 at most with a cutoff of 600 eV and exact projectors (6 holes, in r²SCAN). At the top of a tall species the holes' distance moved one by 0.11 eV. No thicker slab of a metal was tested. No shift of a surface species from a free molecule was checked against measurements, and such a one also has the error of the face's vacuum level. The lines are for this coverage, and include the field of the species in the other cells. In three PBEsol tests outside metals, a quarter of the coverage moved a line by 0.14 to 0.37 eV, or 14 to 27% of the species' change to the vacuum level. A line also depends on its structure: bonds 0.02 Å shorter moved one molecule's Hf 4f by 0.22 eV.", "substrate": {"about": "Its own lines are of a hole in a supercell of 64 atoms of the bulk crystal, at the slab's calculated lattice. The scales' crystals have lattices of their own, so even a pure metal's line can differ a little from the one that sets its scale.", "binding_energy_eV": {"Mo 3d5/2": {"r²SCAN": 227.9, "RPBE": 227.9, "PBEsol": 227.9}}, "clean_face's_work_function_eV": {"r²SCAN": 4.63, "RPBE": 4.45, "PBEsol": 4.74}, "work_function_with_the_species_in_r²SCAN_eV": 4.24}, "lines": [{"line": "O 1s", "atom": "O1", "which_is": "O in OH, bonded to H, and to 3 Mo of the surface", "atoms_like_it_with_itself": 1, "bond_lengths_ang": {"H": [0.96], "surface Mo": [2.14, 2.22, 2.22]}, "height_over_the_clean_face's_outermost_heavy_atom_ang": 1.4, "binding_energy_eV": {"r²SCAN": 532.4, "RPBE": 532.36, "PBEsol": 532.51}, "shifts": [{"from": "free H2O's O bonded to 2 H", "eV": {"r²SCAN": -2.87, "RPBE": -3.1, "PBEsol": -2.65}, "initial-state_part_in_r²SCAN_eV": 2.11, "final-state_part_in_r²SCAN_eV": -4.98}], "in_r²SCAN": {"bader_charge_without_and_with_the_hole_e": [-1.33, -0.94], "species'_gain_of_bader_electrons_with_the_hole": 0.45, "correction_for_the_hole's_images_already_included_eV": 0.0}}, {"line": "Mo 3d5/2", "atom": "Mo2", "which_is": "surface Mo bonded to 10 Mo, and to O of the species", "atoms_like_it_with_itself": 3, "bond_lengths_ang": {"Mo": "2.65 to 3.15", "species O": [2.22]}, "height_over_the_clean_face's_outermost_heavy_atom_ang": 0.0, "binding_energy_eV": {"r²SCAN": 227.84, "RPBE": 227.81, "PBEsol": 227.82}, "shifts": [{"from": "the substrate's own line", "eV": {"r²SCAN": -0.05, "RPBE": -0.08, "PBEsol": -0.07}, "initial-state_part_in_r²SCAN_eV": 0.13, "final-state_part_in_r²SCAN_eV": -0.18}], "in_r²SCAN": {"bader_charge_without_and_with_the_hole_e": [0.15, -0.26], "range_of_the_like_atoms'_initial-state_shifts_from_this_one_eV": [-0.1, 0.0], "correction_for_the_hole's_images_already_included_eV": 0.0}}], "agreement_of_the_functionals": {"shifts_whose_sign_they_agree_on": 1, "shifts_whose_sign_they_disagree_on": 0, "other_shifts_within_0.1_eV_of_zero_in_one_or_more": 1, "their_mean_span": "0.24 eV, or 16% of the shifts' mean size"}, "clean_face's_top_atoms'_binding_energies_in_r²SCAN_eV": ["Mo bonded to 10 Mo, 0.0 Å deep: 227.71", "Mo bonded to 14 Mo, 2.1 Å deep: 228.03"], "structure": {"about": "In Å, with z along the outward normal. The atoms with lines are numbered, and the rest of the species and the slab's nearest atoms follow.", "cell_ang": [[10.891, 0.0, 0.0], [-3.63, 10.268, 0.0], [0.0, 0.0, 19.0]], "atoms": ["O1 0.00 0.00 0.00", "Mo2 -1.51 -0.86 -1.38", "H 0.06 -0.05 0.96", "Mo 1.32 -0.93 -1.40", "Mo 0.31 1.71 -1.38", "Mo -4.16 -0.88 -1.43", "Mo -0.57 0.40 -3.55", "Mo -2.40 -2.17 -3.58", "Mo -0.57 -3.46 -1.44", "Mo -2.47 1.74 -1.44", "Mo -3.29 0.40 -3.56", "Mo 0.33 -2.16 -3.55", "Mo -3.29 -3.44 -1.43"]}, "run_times": ["the ground state of a slab in VASP, in PBEsol and then RPBE and then r²SCAN (66 atoms): 1,481 s on 16 vCPUs (Intel Xeon).", "a core hole of a slab in VASP, in PBEsol and then RPBE and then r²SCAN, 2 runs (66 atoms): 1,863 to 2,042 s each on 16 vCPUs (AMD EPYC, Intel Xeon)."]}